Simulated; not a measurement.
{"property": "binding of a point defect to a dislocation", "host": "SiC", "host_structure": "zinc-blende", "dislocation": "Lomer edge dislocation", "burgers_vector": "1/2⟨110⟩, 3.08 Å long", "line": "⟨110⟩", "glide_plane": "{001}", "core": "C core", "form": "5/7 ring (rings as seen along the line)", "defect": "Cu in place of Si", "series": ["Substitutes for Si, and its vacancy, at the Lomer edge dislocation (C core) in 3C-SiC, by defect", "Cu in place of Si at the dislocations of 3C-SiC, by dislocation"], "definition": "The defect's energy in the perfect crystal less that at its best place found at the core, each over the same cell without it, so that a positive value means attraction. The defect is defined by the atoms added and removed, and may take any shape. The main value has the Fermi level at the middle of each method's own gap, and on each side the charge that HSE06 makes stable there, among those found. The cores' own bands keep their filling.", "cell": "A periodic cell of 560 atoms, 12.3 Å long along the line, has two straight dislocations of opposite sign. Each lies 15 Å from the nearest other, and the cell was strained to cancel its mean stress, except along the line. The two cores are chemically unlike. One dislocation takes the defect.", "method": "Plane-wave PAW DFT in our DFT code, at 0 K, with no vibrations or spin–orbit coupling. Every run has a cutoff of 330 eV (the middle of its fade, and below the program's default for many elements) and Gaussian smearing of 0.01 eV. r²SCAN relaxed the structures, at its own lattice. The values in HSE06 and a dielectric-dependent r²SCAN hybrid (15.3% exact exchange, which is 1/ε∞ in r²SCAN) are single points on those. Each supercell's energy follows our DFT code's search for lower electronic states, magnetic ones included. The reference is a perfect supercell of 576 atoms with the same length along the line. Forces are under 0.02 eV/Å, at the k-point (¼, ¼, ¼). Charged cells have Kumagai and Oba's correction, with r²SCAN's static permittivity (a mean of 9.8), and the two cells are aligned by the potential at the atoms farthest from the cores. A charge counts only where our own test finds its carriers bound to the defect, and not spread through the cell or along a core. A carrier that only a hybrid's own relaxation would trap is missed.", "search": "At the core the learned potential PET-MAD made 55 relaxations, from unlike sites and from random leaps. At each charge of the main search another learned potential relaxed 33 starts. DFT relaxed 23 structures: the lowest of those and some sites picked for their strain or bonding, and at other charges its own lowest and some with a bond opened. The perfect crystal was searched likewise, with 9 in DFT.", "known_errors": "This kind of calculation missed its small check against measurements. In Si, r²SCAN binds neutral O 44% and neutral B 90% more strongly than measured, and neutral Au 53% more weakly, though measurements average over sites. A weaker check of sites, mostly against images of nitride alloys, passed with 9 of 10: in eight cases in GaN, AlN and diamond (four from one experiment) r²SCAN puts the solute on the observed side of the core, as its size alone would, and in GaN it picks the dislocation that gathers more Al, but not the one that gathers more Mg. Binding energies in other hosts, and the charge levels, are unchecked. In 15 repeats, a cell with 1.8 times the atoms changed r²SCAN's binding by 0.025 eV (3%) on average, and by up to 0.08 eV (20%) for a charged dopant in GaAs. In 5, a longer line changed it by 0.016 eV (1%) on average. In 29 random cases, two searches from different seeds, one twice as wide and neither with exchanges of atoms, gave main values within 0.05 eV in 25. For a vacancy and an interstitial in SiC they differed by 0.6 and 0.7 eV (19 and 66%). In 6 cases the energy at some charge differed by over 0.1 eV, so the other charges and the levels are less sure. On 67 bindings in 14 semiconductors, r²SCAN in VASP differed by 0.024 eV (2%) on average, and at most by 0.18 eV (43%), for Cu in InP. That leaves out five in which VASP ended in another spin state, and those in which it gave no value. In 58 tests of r²SCAN, PBEsol and RPBE on small cells, these settings gave forces within 0.5% of those at 600 eV with the default cores.", "doubts": ["Some of these results are doubtful; see the notes after them."], "charge": {"at_the_core": -1, "in_the_perfect_crystal": 0}, "binding_energy_eV": {"r²SCAN": 1.28, "HSE06": 1.35, "dielectric-dependent r²SCAN hybrid": 1.4}, "second_code": {"about": "r²SCAN single points on the same structures and k-points, in VASP at 520 eV with its own PAW files and from the same starting moments, with the charge 0 on both sides.", "binding_eV": {"VASP": 1.0, "our DFT code": 1.02}}, "by_charge": {"+3": {"r²SCAN at the core": "leaves holes in a band", "r²SCAN in the perfect crystal": "leaves holes in a band"}, "+2": {"r²SCAN at the core": "4 C at 1.90–2.06 Å, 1.0 μB, but not stable while the clean core is neutral, so the core itself may hold these carriers", "r²SCAN in the perfect crystal": "4 C at 1.98–2.00 Å, 1.0 μB, and metastable, as freeing carriers to a band gains 0.16 eV"}, "+1": {"r²SCAN at the core": "4 C at 1.88–2.06 Å, 0.0 μB", "r²SCAN in the perfect crystal": "4 C at 1.99–2.01 Å, 2.0 μB", "binding_eV": {"r²SCAN": 1.82, "HSE06": 2.01}}, "0": {"r²SCAN at the core": "4 C at 1.89–2.17 Å, 1.0 μB", "r²SCAN in the perfect crystal": "4 C at 2.00–2.01 Å, 3.0 μB", "binding_eV": {"r²SCAN": 1.02}}, "−1": {"r²SCAN at the core": "4 C at 2.15–2.16 Å, 2.0 μB", "r²SCAN in the perfect crystal": "4 C at 2.01 Å, 2.0 μB", "binding_eV": {"r²SCAN": 1.52, "HSE06": 1.62}}, "−2": {"r²SCAN at the core": "4 C at 2.07–2.24 Å, 1.0 μB", "r²SCAN in the perfect crystal": "4 C at 2.02 Å, 1.0 μB", "binding_eV": {"r²SCAN": 1.99, "HSE06": 2.07}}, "−3": {"r²SCAN at the core": "4 C at 2.11–2.23 Å, 0.0 μB, but not stable while the clean core is neutral, so the core itself may hold these carriers", "r²SCAN in the perfect crystal": "4 C at 2.03 Å, 0.0 μB, and metastable, as freeing carriers to a band gains 0.52 eV"}}, "charge_levels": {"about": "Transitions between the charges that count, in eV above the perfect crystal's valence edge, so with no shallow, hydrogen-like ones. HSE06 has only the charges that r²SCAN makes stable, or nearly so, in or near its gap, at the core or in the crystal. The core's are given only within the window in which the clean core stays neutral, as judged by the clean array's bands and by opening a bond to trap two carriers.", "r²SCAN": {"crystal's_gap": 1.72, "in_the_perfect_crystal": {"+1/0": 0.08, "0/−1": 1.1, "−1/−2": 1.68}, "window": [0.34, 1.66], "at_the_core": {"+1/−1": 0.74, "−1/−2": 1.21}, "binding_eV_with_the_Fermi_level_at_the_window's_ends": [1.56, 1.97]}, "HSE06": {"crystal's_gap": 2.23, "in_the_perfect_crystal": {"+1/0": 0.16, "0/−1": 1.39, "−1/−2": 1.93}, "window": [0.34, 2.18], "at_the_core": {"+1/−1": 0.96, "−1/−2": 1.48}, "binding_eV_with_the_Fermi_level_at_the_window's_ends": [1.83, 2.07]}}, "by_place": {"about": "r²SCAN's binding at each unlike place that it relaxed, with the charge −1 there and in the perfect crystal. ", "columns": ["x from the core's middle (Å)", "y", "the clean site's volume (% over the crystal's)", "nearest atoms", "binding (eV)"], "rows": [[0.0, -3.0, 19.8, "4 C at 2.15–2.16 Å", 1.52], [2.1, -1.0, 8.5, "4 C at 2.01–2.15 Å", 1.19], [-6.4, "4 C at 1.91–2.05 Å", 0.72], [7.6, 5.5, 0.0, "4 C at 2.00–2.02 Å", 0.22, "between the dislocations"], [0.0, 3.7, -10.2, "4 C at 1.90–1.91 Å, with 0 μB, for 2 in the crystal", -0.51]]}, "structures_in_r²SCAN": {"about": "Of the main states. Atoms are given in Å from the guest, with z along the line, and at the core y normal to {001}. The crystal's nearest neighbours are 1.89 Å apart. A Löwdin charge depends on its basis, and suits only a comparison of the two places.", "clean_core": {"period_ang": 3.08, "in_6.16_ang_of_line": {"rings_of_3_4_5_or_7_atoms": {"5": 4, "7": 4}, "atoms_without_their_four_usual_neighbours": {"C bonded to 1 C and 3 Si": 4}}, "shortest_and_longest_bonds_ang": {"Si–C": [1.79, 2.07], "C–C": [1.64, 1.64]}, "least_and_greatest_bond_angle_deg": [92, 129]}, "at_the_core": {"ang_from_the_core's_middle": 3.0, "side": "away from the extra half-plane (stretched)", "clean_site's_Voronoi_volume_percent_over_the_crystal's": 19.8, "clean_site's_neighbours": {"C": 4}, "electron's_potential_energy_at_the_clean_site_over_the_far_atoms'_eV": -0.91, "nearest_atoms": "4 C at 2.15–2.16 Å", "ang_off_its_site": 0.18, "host_atoms_that_moved_over_0.3_bonds": 0, "Lowdin_charge_e": 1.02, "moment_added_to_the_cell_muB": 2.0, "guest's_Hirshfeld_moment_muB": 0.59, "charge_correction_eV": 0.1, "atoms": ["Cu 0.00 0.00 0.00", "C 1.94 0.93 0.00", "C 0.00 -1.42 1.62", "C -1.95 0.93 0.00", "C 0.00 -1.42 -1.62", "Si 0.00 -0.18 3.05", "Si 0.00 -0.18 -3.05", "Si 2.02 1.99 -1.52", "Si 2.02 1.99 1.52", "Si -2.03 1.98 1.52", "Si -2.03 1.98 -1.52", "Si 3.32 -0.29 0.00", "Si -3.33 -0.29 0.00", "Si 1.57 -2.52 -1.54", "Si 1.57 -2.52 1.54", "Si -1.58 -2.52 1.54", "Si -1.58 -2.52 -1.54"]}, "in_the_perfect_crystal": {"nearest_atoms": "4 C at 2.00–2.01 Å", "ang_off_its_site": 0.0, "host_atoms_that_moved_over_0.3_bonds": 0, "Lowdin_charge_e": 1.11, "moment_added_to_the_cell_muB": 3.0, "guest's_Hirshfeld_moment_muB": 0.74, "relaxation_volume_from_the_cell's_pressure_ang3": 3.1, "atoms": ["Cu 0.00 0.00 0.00", "C 0.95 -0.67 1.64", "C 0.95 -0.67 -1.64", "C -1.89 -0.67 0.00", "C 0.00 2.01 0.00", "Si -0.01 0.00 3.09", "Si -0.01 0.00 -3.09", "Si 2.68 0.00 1.54", "Si 1.79 2.52 0.00", "Si 0.89 -2.53 1.54", "Si -1.78 -2.53 0.00", "Si 2.68 0.00 -1.54", "Si 0.89 -2.53 -1.54", "Si -0.90 2.52 1.55", "Si -2.67 0.00 1.55", "Si -0.90 2.52 -1.55", "Si -2.67 0.00 -1.55"]}}, "notes_on_the_results": {"doubts": ["So whatever happens over about 5 Å from a core may owe more to the cell than to a lone dislocation."]}, "run_times": ["r²SCAN relaxation of the host alone in the dipole's cell, with a search for lower electronic states, in our DFT code (560 atoms): 261 s on 16 vCPUs (AMD EPYC).", "a search of a defect's sites and shapes, with the learned potential PET-MAD, 2 runs (560 to 576 atoms): 237 to 298 s each on 16 vCPUs (AMD EPYC).", "r²SCAN relaxation of the defect in the dipole's cell, with a search for lower electronic states, in our DFT code, 23 runs (560 atoms): 28 to 134 s each on one H100.", "relaxations with a learned potential, and not DFT, 14 runs (560 to 576 atoms): 5 to 10 s each on one shared H100.", "HSE06 single point of the defect in the dipole's cell, with a search for lower electronic states, in our DFT code, 5 runs (560 atoms): 38 to 127 s each on one H100.", "HSE06 single point of the host alone in the dipole's cell, with a search for lower electronic states, in our DFT code (560 atoms): 32 s on one H100.", "r²SCAN relaxation of carriers that the clean core traps, in the dipole's cell, with a search for lower electronic states, in our DFT code, 2 runs (560 atoms): 290 to 336 s each on 16 vCPUs (AMD EPYC).", "dielectric-dependent r²SCAN hybrid single point of the defect in the dipole's cell, with a search for lower electronic states, in our DFT code (560 atoms): 138 s on one H100.", "dielectric-dependent r²SCAN hybrid single point of the host alone in the dipole's cell, with a search for lower electronic states, in our DFT code (560 atoms): 39 s on one H200.", "r²SCAN relaxation of the host alone in the perfect supercell, with a search for lower electronic states, in our DFT code (576 atoms): 245 s on 16 vCPUs (AMD EPYC).", "r²SCAN relaxation of the defect in the perfect supercell, with a search for lower electronic states, in our DFT code, 9 runs (576 atoms): 33 to 216 s each on one H100.", "HSE06 single point of the defect in the perfect supercell, with a search for lower electronic states, in our DFT code, 5 runs (576 atoms): 35 to 96 s each on one H100.", "HSE06 single point of the host alone in the perfect supercell, with a search for lower electronic states, in our DFT code (576 atoms): 29 s on one H200.", "dielectric-dependent r²SCAN hybrid single point of the defect in the perfect supercell, with a search for lower electronic states, in our DFT code (576 atoms): 46 s on one H100.", "dielectric-dependent r²SCAN hybrid single point of the host alone in the perfect supercell, with a search for lower electronic states, in our DFT code (576 atoms): 36 s on one H200."]}